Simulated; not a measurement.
{"formula": "BaNiScS3", "space_group": "P-1", "property": "orbital make-up of the electronic states", "method": {"name": "r²SCAN, with Löwdin's projections of the states", "program": "our DFT code", "known_error": "In our tests on 61 crystals, our DFT code and VASP agreed within 0.05 eV on a centre and 1 point on a share nine times in ten, but another choice of orbitals often changes a share by 10 to 60% of itself, and typically moves a centre by 0.1 eV, or by 0.3 for an early metal's d and 0.7 for a metal's p."}, "notes": ["Our DFT code projects the states on free atoms' orbitals, made orthogonal by Löwdin's method, and our own script averages over energy, so counts and shares are approximate.", "A shell's centre is the mean energy of the middle 80% of its filled states, over all its element's atoms, and its marks are the means around their 10% and 90% points. Its count includes its share of the bonds, so a formally empty shell has one too.", "Energies are from the valence-band top, and states are counted down to −12 eV, or −17 for Ba 5p, Sc 3d and S 3p. A shell may have gaps between its marks, so its centre is a mean and needn't be a level. Weight in a distant band can pull a mark far out, and the centre too.", "The shares of the highest filled and the lowest empty state are means over any states that are degenerate with them. Those within 0.3 eV can differ, since a flatter band nearby can outweigh that state.", "The rest of the states lies in shells that aren't named, such as most elements' outer s, or in no orbital, as between the atoms. Most metals' empty p shells aren't projected on, so their neighbours' counts and shares take in part of that weight.", "The empty d shell of Ba is projected on for the shares, and not for the counts.", "The d shells of Ba and Sc are wide enough to take in part of the neighbours' states, so their weight in the filled states can be too high.", "These states are calculated without spin–orbit coupling, which would split Ba 5p.", "The remaining notes are on the crystal's structure and ground state.", "r²SCAN's large moments can open a gap in a chalcogenide or pnictide of Fe, Co or Ni that is really a metal, as FeSe is, though a real gap may also be over twice as wide.", "r²SCAN can choose the wrong magnetic order, or give one to a crystal that really has none."], "structure": {"cell": {"a": 3.848, "b": 8.292, "c": 8.741, "alpha": 72.05, "beta": 89.72, "gamma": 89.7}, "sites": [["Ba", "2i", 0.2445, 0.2939, 0.2455], ["Ni", "2i", 0.2171, 0.422, 0.5843], ["Sc", "2i", 0.2471, 0.8236, 0.1563], ["S", "2i", 0.2519, 0.9611, 0.8438], ["S", "2i", 0.2532, 0.3829, 0.8598], ["S", "2i", 0.2661, 0.7144, 0.4628]], "relaxed_in": "r²SCAN", "starting_structure": "a calculated one from the Alexandria database"}, "values": {"filled_shells": {"Ba 5p": {"electrons_per_atom": 6.0, "centre_eV": -13.37, "lower_mark_eV": -14.4, "upper_mark_eV": -12.3}, "Ni 3d": {"electrons_per_atom": 8.7, "centre_eV": -1.93, "lower_mark_eV": -4.2, "upper_mark_eV": -0.6}, "Sc 3d": {"electrons_per_atom": 1.7, "centre_eV": null, "lower_mark_eV": null, "upper_mark_eV": -1.2}, "S 3p": {"electrons_per_atom": 5.0, "centre_eV": -3.53, "lower_mark_eV": -5.1, "upper_mark_eV": -1.6}}, "shares_within_0.3_eV_of_the_valence_band_top_percent": {"Ni 3d": 54, "S 3p": 32, "Sc 3d": 6, "Ba 5d": 3, "the rest": 4}, "shares_within_0.3_eV_of_the_conduction_band_bottom_percent": {"Ni 3d": 69, "S 3p": 14, "Sc 3d": 8, "Ba 5d": 6, "the rest": 4}, "shares_of_the_highest_filled_state_percent": {"Ni 3d": 49, "S 3p": 40, "Sc 3d": 5, "Ba 5d": 2, "the rest": 3}, "shares_of_the_lowest_empty_state_percent": {"Ni 3d": 71, "S 3p": 13, "Sc 3d": 8, "Ba 5d": 3, "the rest": 5}}, "ground_state": {"method": "r²SCAN", "program": "our DFT code", "energy_above_hull_meV_per_atom": 31, "magnetic_order": "antiferromagnetic"}, "notes_on_the_results": {"notes": ["Part of Sc 3d lies far down, among the s bands, which pull its lower mark down to −10.0 eV, and can pull its centre too, which comes out at −3.61 eV, so neither is given as a value.", "The highest energy at which Ba 5p holds most of the states is −12.95 eV, with no empty range between that and the next filled states.", "The remaining notes are on the crystal's structure and ground state.", "The crystal's relaxation began in space group P2_1/m with 12 atoms in the primitive cell, and didn't keep that symmetry.", "Against the structure on which the magnetic orders were first compared, the lowest one's relaxation shifts atoms by up to 0.13 Å."]}, "run_times": {"this_property": ["Our DFT code, r²SCAN single point with density of states, 2 runs (24 atoms, 4×4×4 k-mesh, 392-point k-mesh for the density of states, spin-polarised): 3.2 to 3.5 min each on 16 vCPUs (AMD EPYC).", "Of these, the runs added for the analysis of the shells (methods run: r²SCAN) used 51 vCPU-minutes.", "Of these, the runs added for the analysis of the band edges (methods run: r²SCAN) used 55 vCPU-minutes.", "A calculation may also rest on runs that weren't added for it."]}}